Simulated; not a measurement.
{"formula": "CoNiB2", "space_group": "Amm2", "property": "magnetocrystalline anisotropy and orbital moments", "method": {"name": "r²SCAN with spin–orbit coupling, in the projected form, by second variation, summed by tetrahedra", "program": "dft", "known_error": "On 20 ferromagnetic metals in our tests, given their measured structures and orders, it had the measured easy direction for 16 and the anisotropy constant within a factor of two for 10, but another order can reverse its sign. r²SCAN has no unique form for spins that can tilt. On 60 random magnets with small cells, in the DFT code but with smearing, older PAW data and coarser k-meshes, the spin–orbit part in its multicollinear form, which we trust less, differed from the projected form's by a median of 21%, and had the other sign for 6. In the projected form, second variation came within 10% of self-consistent runs for 56 of the 58 of those that had both."}, "notes": ["The anisotropy is for 0 K, and includes the dipolar energy. We haven't tested the orbital moments against measurements.", "The remaining notes are on the crystal's structure and ground state.", "r²SCAN puts the magnetic metals Cr, Fe and Co too low in energy beside many of their compounds, so one that has been made can seem unstable, most of all where that element is among its competing phases.", "r²SCAN can give a metal moments that are too large, or that the real one lacks, and can choose the wrong order."], "caution": "Some of these results are doubtful; see the notes after them.", "structure": {"cell": {"a": 2.976, "b": 2.909, "c": 7.207}, "sites": [["Co", "2a", 0, 0, 0], ["Ni", "2b", 0.5, 0, 0.2866], ["B", "2a", 0, 0, 0.7109], ["B", "2b", 0.5, 0, 0.5708]], "relaxed_in": "r²SCAN", "starting_structure": "a calculated one from the Open Quantum Materials Database"}, "values": {"anisotropy_constant_MJ_per_m3": 0.0074, "anisotropy_energy_meV_per_magnetic_atom": 0.0014, "easy_axis": "c", "hard_axis": "b", "direction_is_clear_of_the_k_point_error": false, "orbital_moments_μB": {"spins along c": {"Co": 0.012}, "spins along a": {"Co": 0.006}}}, "ground_state": {"method": "r²SCAN", "program": "dft", "energy_above_hull_meV_per_atom": 18, "magnetic_order": "antiferromagnetic"}, "notes_on_the_results": {"notes": ["In the calculated order, spins are parallel out to 2.91 Å, and opposed in all of the Co–Co pairs at 2.98 Å and in all at 3.89 Å. The real crystal's pattern can be another.", "Spin–orbit coupling is added to the collinear state by second variation. In r²SCAN the spin moments within atomic spheres are Co ±0.68 μB.", "The easiest direction comes out as c. Spins along a cost 0.0014 meV per magnetic atom more, and along b, the hardest, 0.0018. The barrier between the first two is K = 0.0074 MJ/m³, to within about 0.0114 from the k-points and how they are summed. K is too near its error, so which direction is easier isn't settled.", "In meV per magnetic atom, the energy along a less that along c is made of −0.0021 from spin–orbit coupling in second variation with smearing, +0.0022 from removing the smearing and +0.0014 from the dipolar fields between the atoms (without a sample's shape). Half the change in each element's spin–orbit energy is Co −0.0163, Ni +0.0123, B +0.0001. That splits what two elements cause together equally between them, and would add up to the first part if second order were exact. The shares leave out what removing the smearing adds, so they are at best a rough guide to which element causes the anisotropy.", "Orbital moments are means over a site's atoms, projected on orthogonalised (Löwdin) atomic orbitals, in second variation, and positive where parallel to the atom's spin.", "The elements' parts nearly cancel, so second variation may be far off a self-consistent result.", "The dipolar part is summed over the spin density of the run without spin–orbit coupling. It leaves out each atom's field on itself, taking an atom to be all the points that lie nearest to it. With touching spheres as the atoms, it would be +0.0012 meV per magnetic atom, in place of +0.0014.", "In its projected form, r²SCAN sees the spin density only along the direction that is being tested, so a tilt of the spins away from that direction has no exchange field.", "The finest k-mesh has 7,200 points. The directions' energies are summed on it by tetrahedra, which have no smearing but converge more slowly with the k-mesh. The density, the spin and orbital moments and the elements' shares have a Gaussian smearing of 0.1 eV. The PAW data and the cutoff, of 561 eV, are the defaults of the DFT code."]}, "run_times": {"this_property": ["r²SCAN single point (8 atoms, 900 k-points, spin-polarised): 1.7 min on 4 vCPUs (Intel Xeon).", "NumPy and SciPy, dipolar sum over the spin density: 11 s on 4 vCPUs (Intel Xeon).", "r²SCAN single point with force-theorem magnetic anisotropy, continued from the converged state (8 atoms, 900 k-points, 7,200-point k-mesh for the non-self-consistent bands, spin-polarised): 12 min on 4 vCPUs (Intel Xeon).", "Together these used 56 vCPU-minutes."]}}